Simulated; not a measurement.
{"formula": "Cs2TeF7", "space_group": "C2/c", "property": "band gap", "method": {"name": "HSE06, without phonons or spin–orbit coupling, but for the values that name the coupling", "program": "dft", "known_error": "We have no test on such magnets, and in our tests on 44 magnetic insulators of 3d metals HSE06 missed the measured gap by 0.7 eV on average."}, "notes": ["HSE06's band edges were sought on its k-mesh, at points where the ground state's bands lie at or near their edges, and where its own levels pointed to a narrower gap. So a place that symmetry doesn't fix is usually taken from those bands, and is only rough.", "That is with the moments along c, and is only an estimate, since a magnet's band edges may be other states in the two methods.", "Coordinates of k are in the reciprocal axes of the conventional cell.", "The remaining notes are on the crystal's structure and ground state.", "r²SCAN can choose the wrong magnetic order, or give one to a crystal that really has none."], "caution": "The crystal's structure or ground state is in some doubt; see the notes after the results.", "values": {"band_gap_eV": 1.58, "gap_type": "indirect", "valence_top_at": "near k = (0, 0.67, 0)", "conduction_bottom_at": "Γ", "least_direct_gap_eV": 1.7, "least_direct_gap_at": "zone-boundary point k = (1, 0, −0.5)", "band_gap_with_spin_orbit_eV": 1.58, "sizes_of_the_largest_moments_within_atomic_spheres_μB": {"Te": 0.15, "F": 0.14}}, "structure": {"cell": {"a": 15.285, "b": 6.905, "c": 9.827, "beta": 132.34}, "sites": [["Cs", "8f", 0.1696, 0.0319, 0.2447], ["Te", "4e", 0, 0.5455, 0.25], ["F", "4e", 0, 0.8353, 0.25], ["F", "8f", 0.0741, 0.3798, 1.0038], ["F", "8f", 0.1002, 0.2997, 0.4111], ["F", "8f", 0.1542, 0.4028, 0.8197]], "relaxed_in": "r²SCAN", "starting_structure": "a calculated one from the Alexandria database"}, "ground_state": {"method": "r²SCAN", "program": "dft", "energy_above_hull_meV_per_atom": 42, "band_gap_eV": 0.68, "band_gap_with_spin_orbit_eV": 0.68, "magnetic_order": "antiferromagnetic", "kind_of_order_is_decided_in_this_method": false}, "notes_on_the_results": {"notes": ["Spin–orbit coupling doesn't change the gap in r²SCAN on this structure, and so is taken not to change HSE06's.", "The remaining notes are on the crystal's structure and ground state.", "The crystal's relaxation moved far from the starting structure.", "The magnetic order is undecided, since the lowest states are too close to rank with confidence.", "The gap depends on the order: in r²SCAN and on the same k-points, another state, with a net moment of 1.0 μB per formula unit, has a gap that is 0.26 eV narrower.", "By the formula's charges, its Te has a partly filled s shell, so in the real crystal those ions may split into two valences, and have no moments. In our tests the lowest forms of BaBiO₃, SrBiO₃ and BiO₂ had two Bi sites and no moments."]}, "run_times": {"this_property": ["HSE06 single point with band energies (20 atoms, 3×3×3 k-mesh, bands at 7 k-points, spin-polarised): 68 s on 16 vCPUs (AMD EPYC)."]}}